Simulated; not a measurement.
{"formula": "La2MgIn3", "space_group": "Fmmm", "property": "relaxed structure and formation energy", "method": {"name": "r²SCAN", "program": "dft", "known_error": "On alloys and other crystals with few anions or none in our tests, it missed measured formation enthalpies by 0.05 eV per atom and volumes by 1.5% on average. Its competing phases and elements may have used any of our builds. Put on one zero, their energies agreed within 0.13 meV per atom in nine of ten, but about one magnetic run in fifty ended in another state."}, "notes": ["A learned potential took the relaxation's first steps, and DFT finished it. No distortion of lower symmetry was looked for, except any that an order of spins or orbitals brings, so the crystal may be unstable against one.", "The hull is built from a list of measured and predicted phases of these elements, in the same method. Most of those were relaxed by a learned potential and then loosely by DFT, which in a few left the potential's cell as it was.", "The states at the Fermi level are averaged over about 0.1 eV.", "A label such as La1 counts that element's sites, in the structure's order.", "The formation energy is relative to double hcp La, hcp Mg and tetragonal In.", "Our list of phases has no other structure of this formula, so none was compared."], "structure": {"cell": {"a": 7.838, "b": 10.018, "c": 17.327}, "sites": [["La", "8f", 0.25, 0.25, 0.25], ["La", "8g", 0.2481, 0, 0], ["Mg", "8i", 0, 0, 0.3325], ["In", "8i", 0, 0, 0.1675], ["In", "16m", 0, 0.249, 0.4161]], "relaxed_in": "r²SCAN", "before_relaxation": {"source": "a calculated one from the Alexandria database", "space_group": "Fmmm", "cell": {"a": 7.678, "b": 10.116, "c": 17.484}, "sites": [["La", "8f", 0.25, 0.25, 0.25], ["La", "8g", 0.2488, 0, 0], ["Mg", "8i", 0, 0, 0.3325], ["In", "8i", 0, 0, 0.1678], ["In", "16m", 0, 0.2488, 0.4159]]}}, "values": {"formation_energy_eV_per_atom": -0.592, "energy_above_hull_meV_per_atom": 20, "cohesive_energy_eV_per_atom": 3.39, "band_gap_eV": 0.0, "states_at_fermi_level_per_eV_per_atom": 0.61, "unenhanced_sommerfeld_coefficient_mJ_per_K2_per_mol_of_atoms": 1.43, "density_g_per_cm3": 6.31, "volume_Å3_per_atom": 28.34, "magnetic_order": "none", "dimensions_of_bonding": 3, "is_polar": false, "nearest_neighbours_Å": {"Mg–In": 2.86, "La–In": 3.48}, "neighbours": {"La1": "8 In (4 at 3.48 and 4 at 3.49 Å), 4 Mg at 3.49 Å and 2 La at 3.92 Å", "La2": "10 In (2 at 3.49 and 8 at 3.50 Å), 2 Mg at 3.51 Å and 2 La at 3.89 and 3.95 Å", "Mg": "3 In (1 at 2.86 and 2 at 2.88 Å) and 6 La (4 at 3.49 and 2 at 3.51 Å)", "In1": "1 Mg at 2.86 Å, 2 In at 2.90 Å and 6 La at 3.49 Å", "In2": "1 Mg at 2.88 Å, 2 In at 2.90 and 2.91 Å and 6 La (2 at 3.48 and 4 at 3.50 Å)"}, "lowest_mixture_of_other_formulas": [{"formula": "La3In5", "space_group": "Cmcm", "share_of_atoms": 0.533, "formation_energy_eV_per_atom": -0.686, "structure_is_by_analogy": true}, {"formula": "La3Mg4In4", "space_group": "Immm", "share_of_atoms": 0.367, "formation_energy_eV_per_atom": -0.523, "structure_is_from": "Alexandria"}, {"formula": "LaMgIn", "space_group": "P-62m", "share_of_atoms": 0.1, "formation_energy_eV_per_atom": -0.542, "structure_is_by_analogy": true}], "energy_above_that_mixture_meV_per_atom": 20}, "notes_on_the_results": {"notes": ["The relaxed crystal is itself among the listed phases, one from Alexandria.", "No lower state came from starting with parallel or opposed spins."]}, "run_times": {"relaxation_and_ground_state": ["The learned potential PET-MAD, first guess at the structure, which DFT may not use (12 atoms): 17 s on 4 vCPUs (AMD EPYC).", "r²SCAN single point, 7 runs (12 atoms): from 7 s (96 k-points, light settings) to 33 s (96 k-points, spin-polarised, light settings) on 4 vCPUs (AMD EPYC), summing to 2.5 min.", "r²SCAN single point, 5 runs: from 12 s (12 atoms, 252 k-points) to 22 s (24 atoms, 48 k-points, spin-polarised, light settings) on 16 vCPUs (AMD EPYC), summing to 80 s.", "r²SCAN relaxation, 2 runs (12 atoms): 15 s (128 k-points, 5 steps) and 18 s (252 k-points, 4 steps) on 16 vCPUs (AMD EPYC).", "r²SCAN single point with band energies (12 atoms, 144 k-points, bands at 137 k-points): 24 s on 16 vCPUs (AMD EPYC).", "Together these used 48 vCPU-minutes."]}}